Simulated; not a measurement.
{"formula": "Mg6HgPb2", "space_group": "P-62m", "property": "relaxed structure and formation energy", "method": {"name": "r²SCAN", "program": "our DFT code", "known_error": "On alloys and other crystals with few anions or none in our tests, it missed measured formation enthalpies by 0.05 eV per atom and volumes by 1.5% on average. Its competing phases and elements may have used any of our builds. Put on one zero, their energies agreed within 0.13 meV per atom in nine of ten, but about one magnetic run in fifty ended in another state."}, "notes": ["A learned potential took the relaxation's first steps, and DFT finished it. No distortion of lower symmetry was looked for, except any that an order of spins or orbitals brings, so the crystal may be unstable against one.", "The values with spin–orbit coupling rest on a further run, with no atom moved. All the others leave it out. In our tests on six compounds, our DFT code and VASP differed by 0.01 eV per atom on average in the coupling's effect on the formation energy.", "The hull is built from a list of measured and predicted phases of these elements, in the same method. Most of those were relaxed by a learned potential and then loosely by DFT, which in a few left the potential's cell as it was.", "Without spin–orbit coupling, which lowers free atoms of Tl, Pb, Bi and Po, the cohesive energy is too high.", "The states at the Fermi level are averaged over about 0.1 eV.", "A label such as Mg1 counts that element's sites, in the structure's order.", "Our list of phases has no other structure of this formula, so none was compared."], "values": {"formation_energy_eV_per_atom": -0.16, "energy_above_hull_meV_per_atom": 31, "cohesive_energy_eV_per_atom": 1.98, "band_gap_eV": 0.0, "states_at_fermi_level_per_eV_per_atom": 0.2, "unenhanced_sommerfeld_coefficient_mJ_per_K2_per_mol_of_atoms": 0.47, "density_g_per_cm3": 6.02, "volume_Å3_per_atom": 23.31, "magnetic_order": "none", "formation_energy_with_spin_orbit_eV_per_atom": -0.19, "band_gap_with_spin_orbit_eV": 0.0, "states_at_fermi_level_with_spin_orbit_per_eV_per_atom": 0.19, "dimensions_of_bonding": 3, "is_polar": false, "nearest_neighbours_Å": {"Mg–Hg": 2.8, "Mg–Pb": 2.99}, "neighbours": {"Mg1": "1 Hg at 2.94 Å, 4 Pb at 3.16 Å and 6 Mg (4 at 3.25 and 2 at 3.52 Å)", "Mg2": "2 Hg at 2.80 Å, 2 Pb at 2.99 Å and 8 Mg (4 at 3.25, 2 at 3.51 and 2 at 3.52 Å)", "Hg": "9 Mg (6 at 2.80 and 3 at 2.94 Å) [tricapped trigonal prism]", "Pb": "9 Mg (3 at 2.99 and 6 at 3.16 Å)"}, "shortest_distances_of_other_pairs_Å": {"Hg–Hg": 3.87, "Pb–Pb": 3.87}, "lowest_mixture_of_other_formulas": [{"formula": "Mg2Pb", "space_group": "Fm-3m", "share_of_atoms": 0.667, "formation_energy_eV_per_atom": -0.173, "structure_is_from": "the Materials Project"}, {"formula": "Mg2Hg", "space_group": "Pnma", "share_of_atoms": 0.333, "formation_energy_eV_per_atom": -0.225, "structure_is_from": "the Materials Project"}], "energy_above_that_mixture_meV_per_atom": 31}, "structure": {"cell": {"a": 7.91, "c": 3.871}, "sites": [["Mg", "3f", 0.3722, 0, 0], ["Mg", "3g", 0.7436, 0, 0.5], ["Hg", "1a", 0, 0, 0], ["Pb", "2d", "1/3", "2/3", 0.5]], "relaxed_in": "r²SCAN", "before_relaxation": {"source": "a calculated one from the Open Quantum Materials Database", "space_group": "P-62m", "cell": {"a": 8.015, "c": 3.85}, "sites": [["Mg", "3f", 0.3709, 0, 0], ["Mg", "3g", 0.7405, 0, 0.5], ["Hg", "1a", 0, 0, 0], ["Pb", "2d", "1/3", "2/3", 0.5]]}}, "notes_on_the_results": {"notes": ["The formation energy is relative to hcp Mg, solid Hg and fcc Pb.", "The relaxed crystal is itself among the listed phases, one from OQMD.", "No moments survive from a start with parallel spins."]}, "run_times": {"relaxation_and_ground_state": ["The learned potential PET-MAD, first guess at the structure, which DFT may not use (9 atoms): 10 s on 4 vCPUs (AMD EPYC).", "Our DFT code, r²SCAN single point, 4 runs (9 atoms): from 7 s (63 k-points, spin-polarised) to 16 s (250 k-points, spin-polarised, light settings) on 4 vCPUs, summing to 47 s.", "Our DFT code, r²SCAN relaxation (9 atoms, 250 k-points, 6 steps): 24 s on 4 vCPUs (Intel Xeon).", "Our DFT code, r²SCAN relaxation (9 atoms, 468 k-points, 6 steps): 19 s on 16 vCPUs (Intel Xeon).", "Our DFT code, r²SCAN single point with band energies (9 atoms, 250 k-points, bands at 128 k-points): 7 s on 16 vCPUs (AMD EPYC).", "Our DFT code, r²SCAN single point with density of states (9 atoms, 128 k-points, 1,024-point k-mesh for the density of states): 14 s on 4 vCPUs (AMD EPYC).", "Our DFT code, r²SCAN+SOC single point with density of states (9 atoms, 128 k-points, 1,024-point k-mesh for the density of states): 36 s on 16 vCPUs (Intel Xeon).", "Together these used 23 vCPU-minutes."]}}